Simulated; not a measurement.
{"material": "amorphous Al₅₆P₂₄Si₁₃La₇ oxide", "nominal_atomic_percent": {"Al": 19.96, "La": 2.5, "O": 64.35, "P": 8.56, "Si": 4.63}, "how_its_cells_were_made": "The learned potential PET-MAD-S 1.6 cooled 6 melts of about 100 atoms (starting temperature 3700 to 4500 K) at 81 to 98 K/ps, with its pressure corrected to DFT's, to 45% of their starting temperature, and then to 300 K in a few ps. VASP, in r²SCAN+rVV10 without spin, then relaxed each glass's atoms and volume at 0 K. Springs kept the hot anions from pairing. So fast a quench leaves more disorder than a real glass has, and the composition may really crystallise or unmix.", "cell": "Number 4 of 6. One cell's values scatter about the glass's.", "atoms_in_the_cell": {"Al": 21, "La": 2, "O": 67, "P": 9, "Si": 5}, "structure": {"method": "A learned potential's quench, last relaxed in r²SCAN+rVV10 by our DFT code.", "cubic_cell_side_angstrom": 10.918, "positions_angstrom": {"Al": [[5.04, 10.59, 8.55], [1.76, 6.11, 5.03], [2.31, 2.22, 5.98], [3.99, 0.03, 4.68], [0.56, 7.88, 1.26], [9.1, 0.14, 5.06], [2.95, 9.8, 1.86], [7.14, 4.11, 10.59], [9.1, 2.78, 8.5], [4.44, 4.11, 9.06], [0.04, 7.03, 8.55], [8.45, 1.06, 10.56], [9.24, 5.5, 5.36], [7.01, 5.49, 8.11], [8.67, 9.31, 0.94], [0.54, 9.57, 10.17], [6.54, 2.65, 1.79], [8.15, 7.79, 7.28], [7.17, 8.7, 9.71], [10.78, 3.09, 0.25], [2.07, 1.58, 2.95]], "La": [[6.91, 6.57, 2.09], [3.52, 7.79, 9.74]], "O": [[10.13, 9.22, 4.91], [10.22, 6.56, 1.28], [0.17, 5.12, 5.52], [3.98, 7.62, 7.44], [2.09, 6.88, 1.05], [10.3, 2.64, 1.9], [10.31, 8.92, 0.37], [3.78, 3.45, 10.57], [4.05, 1.68, 5.53], [0.71, 5.57, 8.01], [4.47, 10.02, 0.87], [8.8, 8.78, 2.59], [1.93, 1.0, 7.2], [4.43, 6.45, 1.75], [9.31, 6.78, 4.17], [3.19, 8.35, 2.78], [5.51, 5.59, 7.0], [6.34, 4.31, 1.37], [1.17, 8.11, 9.33], [7.91, 4.02, 8.82], [6.34, 2.93, 5.83], [8.28, 9.34, 8.35], [1.92, 3.63, 6.83], [9.69, 10.8, 6.68], [9.71, 6.68, 9.71], [1.2, 7.64, 5.55], [9.72, 2.32, 10.11], [10.21, 3.37, 7.33], [9.94, 0.78, 3.64], [7.78, 10.32, 10.66], [8.45, 1.79, 5.45], [1.84, 9.43, 0.53], [3.51, 5.5, 8.49], [1.6, 2.1, 4.46], [5.87, 4.92, 9.61], [5.48, 9.11, 9.31], [3.2, 0.18, 3.1], [10.84, 4.74, 10.72], [7.08, 8.55, 6.1], [8.3, 6.0, 6.77], [4.6, 2.91, 7.82], [8.23, 4.18, 4.69], [2.91, 10.13, 5.75], [6.44, 8.08, 3.75], [5.67, 0.59, 7.23], [5.29, 0.74, 9.97], [10.08, 7.89, 7.21], [7.49, 7.99, 0.41], [7.01, 2.39, 3.46], [1.44, 2.58, 10.63], [2.71, 2.86, 1.88], [1.03, 9.61, 7.16], [9.35, 0.44, 1.23], [0.44, 8.22, 2.94], [8.42, 5.2, 0.34], [8.35, 1.1, 8.61], [5.35, 9.96, 4.86], [5.35, 1.35, 1.55], [7.4, 2.37, 0.25], [3.25, 10.15, 8.3], [2.45, 6.02, 3.39], [3.22, 1.07, 0.28], [10.49, 10.64, 9.22], [7.68, 10.26, 4.43], [3.25, 5.75, 5.93], [0.85, 0.69, 2.0], [7.21, 7.17, 8.67]], "P": [[6.66, 9.18, 4.77], [2.31, 10.46, 7.1], [10.31, 1.12, 2.23], [7.56, 2.81, 4.83], [4.09, 6.14, 7.14], [4.73, 0.54, 0.44], [3.08, 6.88, 2.28], [9.79, 5.82, 0.04], [2.78, 2.6, 0.38]], "Si": [[5.24, 2.02, 6.67], [9.23, 10.67, 8.2], [0.51, 4.35, 7.01], [0.16, 8.65, 6.14], [9.89, 8.19, 3.58]]}}, "density": {"method": "The volume that VASP's r²SCAN+rVV10 gave after the learned potential's quench.", "known_error": "It was 4% from the measured density (root mean square) in 45 oxide glasses and dense films.", "g_per_cm3": 2.98}, "thermal_conductivity": {"method": "Calculated by the harmonic theory of Allen and Feldman, in r²SCAN+rVV10 without spin, by our plane-wave PAW DFT code. That relaxed the cell's atoms again at its volume, to 0.003 eV/Å, and found its force constants by perturbation theory, at 500 eV and Γ. They were interpolated to 4×4×4 wavevectors, with the long-ranged forces of the Born charges. A mode's diffusivity sums its couplings to the others by the heat flux, and we gave that sum's delta function a Gaussian's standard deviation of 1.5 meV, which is four spacings of the lower half of the modes. The modes have Bose–Einstein statistics, and the structure is frozen at every temperature. Anharmonicity, the long free paths of sound waves, any electrons' heat and a film's interfaces are left out.", "known_error": "It usually reads low, and it failed its check on films. For about 55 bulk oxide glasses at room temperature, it gave a median 0.8 of the measured value, and 0.65 to 1.1 for eight in ten. About a quarter of those were measured as diffusivities, which we multiplied by our own heat capacities. For 19 oxide and nitride films the median was 0.8 too, but that range was 0.5 to 1.6, and it predicted the changes between one laboratory's films no better than assuming none. In–Zn and In–Ga–Zn oxides read 0.45 to 0.75, and no oxide of Hf or Zr could be checked. Other temperatures are nearly unchecked, and the cold values can be much lower still, as Si₃N₄'s was at 100 K.", "at_300_k_w_per_m_k": 0.918, "along_x_y_and_z_at_300_k_w_per_m_k": [0.836, 0.91, 1.01], "by_temperature_w_per_m_k": {"100 K": 0.426, "150 K": 0.613, "200 K": 0.748, "250 K": 0.846, "300 K": 0.918, "400 K": 1.01, "500 K": 1.07, "600 K": 1.11}}, "dielectric_response": {"method": "Perturbation theory in r²SCAN+rVV10 by our DFT code, on a shifted 2×2×2 mesh, with the ions' part from the harmonic modes at Γ. One soft mode can dominate that part in a cell.", "known_error": "These weren't themselves checked against measurements. In 356 oxide cells both constants were a median 2% above those of a method in VASP, whose static constant erred by about 25% against measured oxides. That one was 1.6 to 1.8 times too high for five of nine films with much La or Zr, and only 0.4 to 0.6 of the four highest measured constants, those of Nb₂O₅, SrTa₂O₆, LaLuO₃ and a bismuth borate.", "electronic_dielectric_constant": 2.56, "static_dielectric_constant": 6.46, "mean_born_charges_e": {"Al": 2.79, "La": 3.89, "O": -1.7, "P": 3.53, "Si": 3.19}}, "run_times": ["r²SCAN+rVV10 relaxation, perturbation theory with a field and Allen–Feldman sums in our DFT code (104 atoms): 444 s on 16 vCPUs (AMD EPYC)."]}